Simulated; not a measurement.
{"title": "A matched pair for the selective deposition of Ru: Ru(tmm)(CO)₃, with Hacac as the inhibitor, on oxidised Ru and on SiO₂", "precursor": "Ru(tmm)(CO)₃ [tricarbonyl(trimethylenemethane)ruthenium]", "inhibitor": "Hacac [acetylacetone (enol)]", "co-reactant": "H₂ [hydrogen]", "series": ["Selective deposition: Ru(tmm)(CO)₃ [tricarbonyl(trimethylenemethane)ruthenium], after Hacac [acetylacetone (enol)], on two surfaces. The first is each member in turn, and the second is amorphous SiO₂ with 4.1 OH per nm²", "Selective deposition: Ru(tmm)(CO)₃ [tricarbonyl(trimethylenemethane)ruthenium], after each inhibitor, on two surfaces. The first is a disordered RuO₂ layer on Ru(0001), with 3.8 OH per nm² (a model of ruthenium's native oxide), and the second is amorphous SiO₂ with 4.1 OH per nm²"], "method": "Plane-wave PAW DFT, on periodic slabs. Learned potentials quenched any glass and proposed the poses and paths, and r²SCAN+rVV10 refined the lowest, so it gives the structures, bond lengths and charges. The other functionals' energies are single points on those structures, with hybrids only where the slab has a gap. A lower pose or path may exist, and only a few sorts of first reaction were searched. On a layer those were up to three sorts at what is left of the surface, and one attack on the inhibitor.", "known_errors": "Such calculations failed our test of whether they predict a measured selectivity. A kinetic rule, which we fixed beforehand, turned their energies into a call of growth on one surface, on the other, or with no selectivity. It was right for 22 of 50 published cases (44%), where always saying “no selectivity” is right for 25. Of the 25 selective cases it got 6 and had 3 backwards, and it called 9 of the other 25 selective. Where all the functionals agreed it was right for 19 of 38. On 24 further cases it got 11, as does that same guess. This tests the slabs, the energies and that rule together, and says nothing of any one energy's accuracy. The simpler comparisons of rates that are given here weren't tested themselves, and neither they nor the methods' agreement should be read as a forecast of whether or where a film grows. Each surface is one small, ideal patch, which is taken to stay as it is. A rate is that of the most reactive site that was found, however scarce, so a face with few such sites can seem as reactive as one with many. Steps, grain boundaries, dirt, later reactions, the precursor's decomposition in the gas and the growth of nuclei are left out, so a ratio of first steps' rates isn't a film's selectivity. This method's transition states missed our check against measurements: r²SCAN+rVV10 put 18 of 19, mostly of small molecules on silicon and metals, lower against the gas than experiments do, and was off by 0.38 eV on average (76% of their mean size, or 3.7 decades in a rate at 250 °C), and rev-vdW-DF2 by 0.30 eV (59%). A second check judged r²SCAN+rVV10's mean errors by pass marks that we fixed beforehand. Its measurements are mostly of small molecules, and its desorptions mostly of weakly bound ones, near 200 K. The 55 free-energy barriers to desorption from metals were 22% off, mostly too high, which passes, but is no better than guessing one value for all (rev-vdW-DF2 was 30% off, mostly too low, and misses). Without Au and Ag r²SCAN+rVV10's error is 32%, which would miss. The 31 on bare oxides and graphite were 18% off, which passes (rev-vdW-DF2 was 29% off, and misses). The 20 prefactors of desorption were 1.5 decades off, mostly too high, which only just passes, but is no better than guessing one value for all. The 16 free-energy barriers to a first reaction on metals were 26% off, mostly too low, which misses (rev-vdW-DF2 was 26% off, mostly too low, and misses). The 14 free-energy barriers to a layer's decomposition on metals were 51% off, mostly too high, which misses, and is no better than guessing one value for all (rev-vdW-DF2 was 50% off, and misses). The worst was four times too high, in a perfect layer that left its fragments no free site, and 3 more layers gave no value. The 10 chances that a precursor reacts at a collision were 4.2 decades off, too high in 8, which misses, and is no better than guessing one value for all (rev-vdW-DF2 was 4.0 decades off, too high in 8, and misses). About half of those references are our estimates from the dose that saturates a face, whereas the calculation is for its best site. The 12 chances that H₂ or CH₄ reacts at a collision with a metal were 1.6 decades off, too high in 12, which passes (rev-vdW-DF2 was 1.0 decades off, too high in 10, and passes). The 43 full layers' densities were 27% off, which misses. On metals the outcome was right for 42 of 43 molecules that react on heating, and 18 of 27 that leave whole, which misses. Another 5 of its slowest cases hadn't ended. No rate was checked for a precursor of Mo, Ru or Hf, on a native oxide, or for any precursor on a layer. The SiO₂ slab isn't in its lowest form. The values here count from the slab as it was prepared, unless they say otherwise.", "definitions": "Energies are electronic ones, in eV, with no zero-point term. A binding energy, a top and a reaction energy count from the surface and the molecule apart, and are negative where they lie lower. A reaction's top is its highest saddle, or what stands in for one, and its products may lie higher still. Its barrier is that top above the whole molecule's bound state, as it's given. No barrier was searched between that state and the gas or a path's start, so the desorption barrier is taken as the binding's size. A reaction's values are those of the site where its path was followed, and its product may lie lower at another. A table of the fastest reaction's rates takes each method's own fastest at each temperature. But on a layer each reaction's way in from the gas was followed too, and gives the top where it's the harder step. A layer's loss counts from the intact layer, with any co-reactant apart. It's that of one of the better-held molecules, so a weaker one may go sooner, and the last ones later. A method that has no value for it is given r²SCAN+rVV10's in the fates. Those and the uptakes are a freshly dosed layer's, before any co-reactant. A star marks what is bound to the surface, and ·H a molecule or ligand that has taken up a hydrogen.", "rates": {"about": "Rates are by transition-state theory, from each named method's energies on r²SCAN+rVV10's structures, with a value for each temperature. The spread is the range of the methods' logarithms. rev-vdW-DF2 and optB88-vdW are close kin, so their agreement shows little. Gases are ideal, with their translation, rigid rotation, symmetry number and spin. Calculated vibrations are r²SCAN+rVV10's harmonic ones, of the whole molecule and of the surface's light atoms that it engages. A small imaginary one counts as real, and any under 50 cm⁻¹ is raised to that. Estimated vibrations come from a rule of ours, which turns a gas's rigid motions into soft vibrations and is fitted to calculated ones, so their prefactors are only typical ones. On 919 calculated states, most of them outside that fit, it misses the free energy's thermal part by 12% on average (about 13-fold in a rate at 280 °C), and by far more with bulky ligands, so it's shifted to match a like calculated state where there is one. For a bulky precursor that is bonded or reacting on an insulator's layer, that shift instead comes from fits of ours to how tightly its structure is held, made on about 4,000 calculated states. With each face left out in turn, they miss those states' thermal part by 5% on average (about threefold in a rate at 250 °C). They're less sure in the most crowded states, and at a top that is no saddle. On a conductor's layer the same fits are used, and are less sure, since they were made on insulators. They're corrected there by half of their mean miss on the clean face, for that precursor or else for others. Every site is taken to cover 0.2 nm², to match the calculated one, to ignore its neighbours and to trap each molecule that strikes it while it's empty. Desorption follows from that by detailed balance. “At once” marks a constant over kT/h, about 10¹³ s⁻¹, where this theory fails and no spread is given. A reaction's rate is how fast an unreacted site is converted for good, if that were its only reaction. A product can fall back until its by-product leaves, or until a further step uses it up, which is assumed to take a second. Only the time that a site spends unreacted is counted, so a rate can exceed that step's. A layer's group that leaves as a molecule counts as lost only once it's in the gas. The rate includes the wait for a molecule, so it can't exceed the collisions, and methods that all reach that limit may still differ on the barrier. Tunnelling, other conformers and a weakly bound molecule's free gliding are left out, so the spread isn't the whole error. These are single steps on an ideal face, and not rates of growth.", "celsius": [150, 250, 350], "pressures_Pa": {"precursor": 10, "inhibitor": 100, "co-reactant": 100}}, "surfaces": {"oxidised Ru": {"is": "a disordered RuO₂ layer on Ru(0001), with 3.8 OH per nm² (a model of ruthenium's native oxide)", "note": "This is one patch of 1.6 nm², whose sites differ from each other and from other patches', and it has many forms of much the same energy. Its thickness and oxygen content were set, and not calculated. In r²SCAN+rVV10 some of its Ru have weak moments, which weren't checked against a measurement.", "work_function_eV": {"r²SCAN+rVV10": 5.54}}, "SiO₂": {"is": "amorphous SiO₂ with 4.1 OH per nm²", "note": "This is one patch of 1.5 nm² of one glass, whose sites differ from each other and from other patches'. It has strained small rings, and hollows about 5 Å deep.", "its_form_here": "These are the values of another form of the surface, 0.02 eV below the prepared one in r²SCAN+rVV10, to which it relaxed once a molecule was taken off.", "slab's_band_edges_from_the_vacuum_eV": {"r²SCAN+rVV10": {"highest_filled": -7.92, "lowest_empty": -1.73}, "HSE06-D3(BJ)": {"highest_filled": -8.86, "lowest_empty": -1.55}}}}, "precursor_on_the_clean_surfaces": {"oxidised Ru": {"cell": "1.57 nm², 132 atoms before the gas, 1×1 k-points and 540 eV", "whole_molecule": {"held_by": "3 bonds between its C and the face's Ru and 1 bond between its Ru and the face's O", "shortest_distances_Å": {"its C to the face's Ru": 1.89, "its Ru to the face's O": 1.97}, "its_most_stretched_bond": "Ru–C, by 44%", "bader_charge_of_the_bound_molecule_e": 0.23, "binding_energy_eV": {"r²SCAN+rVV10": -1.14, "rev-vdW-DF2": -0.59, "optB88-vdW": -0.79, "spread": "0.55 eV (48%)"}, "vibrations": "calculated", "desorption": {"log10_prefactor_per_second_at_250_C": 19.6, "log10_rate_constant_per_second": {"r²SCAN+rVV10": [7.1, 9.5, 11.1], "rev-vdW-DF2": ["at once", "at once", "at once"], "optB88-vdW": [11.3, 12.9, "at once"]}}}, "fastest_reaction_by_r²SCAN+rVV10_at_250_C": {"equation": "O–H* + Ru(tmm)(CO)₃ → O–Ru(CO)₃(tmm·H)*", "sort": "addition of the face's O–H to its tmm ligand and its Ru", "lengths_at_its_top_Å": {"O–H, parting": 1.0, "H–C, forming": 1.8, "Ru–O, forming": 2.73}, "bader_charge_of_the_gas's_atoms_at_its_end_e": 0.48, "barrier_eV": {"r²SCAN+rVV10": 1.05, "rev-vdW-DF2": 0.7, "optB88-vdW": 0.6, "spread": "0.45 eV (43%)"}, "top_eV": {"r²SCAN+rVV10": -0.09, "rev-vdW-DF2": 0.11, "optB88-vdW": -0.19, "spread": "0.30 eV"}, "reaction_energy_eV": {"r²SCAN+rVV10": -1.54, "rev-vdW-DF2": -1.25, "optB88-vdW": -1.56, "spread": "0.31 eV (20%)"}, "vibrations": "calculated", "log10_prefactor_per_second_at_250_C": 14.5}, "log10_rate_of_the_fastest_reaction_per_site_per_second": {"r²SCAN+rVV10": [-0.5, -0.7, -2.3], "rev-vdW-DF2": [-2.8, -3.0, -4.6], "optB88-vdW": [0.7, -0.1, -2.2], "spread": [3.5, 2.9, 2.4]}, "other_reactions": [{"equation": "Ru(tmm)(CO)₃ → Ru(tmm)(CO)₂* + CO*, and then CO leaves to the gas", "r²SCAN+rVV10": {"reaction_energy_with_the_by_product_in_the_gas_eV": 0.74}}, {"equation": "Ru(tmm)(CO)₃ → C₇H₅O₃Ru* + H*, by C–H scission", "r²SCAN+rVV10": {"reaction_energy_eV": -0.24}}, {"equation": "Ru(tmm)(CO)₃ → Ru(tmm)(CO)₂* + CO", "r²SCAN+rVV10": {"reaction_energy_with_the_by_product_in_the_gas_eV": 0.33, "the_same_with_the_product_settled_to_a_lower_form_which_the_rates_do_not_use_eV": -0.47}}, {"equation": "Ru(tmm)(CO)₃ → Ru(CO)₃* + tmm*", "r²SCAN+rVV10": {"reaction_energy_eV": -0.67}}]}, "SiO₂": {"cell": "1.45 nm², 101 atoms before the gas, 1×1 k-points and 540 eV", "whole_molecule": {"held_by": "1 hydrogen bond between its O and the face's H", "shortest_distances_Å": {"its O to the face's H": 2.04}, "bader_charge_of_the_bound_molecule_e": 0.04, "binding_energy_eV": {"r²SCAN+rVV10": -0.86, "rev-vdW-DF2": -0.73, "optB88-vdW": -1.06, "HSE06-D3(BJ)": -0.93, "ωB97M-V": -0.89, "spread": "0.33 eV (38%)"}, "vibrations": "calculated", "desorption": {"log10_prefactor_per_second_at_250_C": 17.6, "log10_rate_constant_per_second": {"r²SCAN+rVV10": [8.8, 10.5, 11.6], "rev-vdW-DF2": [10.3, 11.7, 12.7], "optB88-vdW": [6.3, 8.5, 9.9], "HSE06-D3(BJ)": [7.9, 9.8, 11.0], "ωB97M-V": [8.4, 10.2, 11.4], "spread": [4.0, 3.2, 2.8]}}}, "fastest_reaction_by_r²SCAN+rVV10_at_250_C": {"equation": "O–H* + Ru(tmm)(CO)₃ → O–Ru(CO)₃(tmm·H)*", "doubts": ["Some of these results are doubtful; see the notes after them."], "sort": "addition of the face's O–H to its tmm ligand and its Ru", "lengths_at_its_top_Å": {"O–H, parting": 1.51, "H–C, forming": 1.3, "Ru–O, forming": 3.41}, "bader_charge_of_the_gas's_atoms_at_its_end_e": 0.73, "barrier_eV": {"r²SCAN+rVV10": 1.03, "rev-vdW-DF2": 0.96, "optB88-vdW": 0.96, "HSE06-D3(BJ)": 1.05, "ωB97M-V": 1.02, "spread": "0.09 eV (9%)"}, "top_eV": {"r²SCAN+rVV10": 0.17, "rev-vdW-DF2": 0.24, "optB88-vdW": -0.1, "HSE06-D3(BJ)": 0.12, "ωB97M-V": 0.13, "spread": "0.34 eV (200%)"}, "reaction_energy_eV": {"r²SCAN+rVV10": -1.23, "rev-vdW-DF2": -1.05, "optB88-vdW": -1.39, "HSE06-D3(BJ)": -1.19, "ωB97M-V": -1.33, "spread": "0.34 eV (28%)"}, "vibrations": "calculated", "log10_prefactor_per_second_at_250_C": 12.0, "notes_on_the_results": {"doubts": ["By r²SCAN+rVV10 at 250 °C its product mostly falls back, so its rate rests on the assumed further step, and would be higher if that is quicker.", "Its reaction energy is that of a lower form of the product, to which no way was calculated."]}}, "log10_rate_of_the_fastest_reaction_per_site_per_second": {"r²SCAN+rVV10": [-3.4, -5.5], "rev-vdW-DF2": [-4.3, -5.5, -6.9], "optB88-vdW": [-0.3, -2.2, -4.2], "HSE06-D3(BJ)": [-2.8, -4.1, -5.8], "ωB97M-V": [-3.0, -3.0, -4.6]}, "other_reactions": [{"equation": "Ru(tmm)(CO)₃ → Ru(tmm)(CO)₂* + CO", "doubts": ["Some of these results are doubtful; see the notes after them."], "r²SCAN+rVV10": {"reaction_energy_with_the_by_product_in_the_gas_eV": 0.93}, "notes_on_the_results": {"doubts": ["Its saddle is very loose, or another motion's."]}}]}}, "inhibitor_on_the_clean_surfaces": {"SiO₂": {"cell": "1.45 nm², 101 atoms before the gas, 1×1 k-points and 540 eV", "whole_molecule": {"held_by": "1 hydrogen bond between its O and the face's H", "shortest_distances_Å": {"its O to the face's H": 1.67}, "bader_charge_of_the_bound_molecule_e": 0.05, "binding_energy_eV": {"r²SCAN+rVV10": -1.15, "rev-vdW-DF2": -1.07, "optB88-vdW": -1.32, "HSE06-D3(BJ)": -1.18, "ωB97M-V": -1.15, "spread": "0.25 eV (22%)"}, "vibrations": "calculated", "desorption": {"log10_prefactor_per_second_at_250_C": 18.1, "log10_rate_constant_per_second": {"r²SCAN+rVV10": [5.5, 7.9, 9.5], "rev-vdW-DF2": [6.5, 8.7, 10.2], "optB88-vdW": [3.5, 6.3, 8.2], "HSE06-D3(BJ)": [5.1, 7.6, 9.3], "ωB97M-V": [5.5, 7.9, 9.6], "spread": [3.0, 2.4, 2.0]}}}, "fastest_reaction_by_r²SCAN+rVV10_at_250_C": {"equation": "OH* + Hacac → acac* + H₂O", "doubts": ["Some of these results are doubtful; see the notes after them."], "sort": "condensation of its O–H with the face's O–H group", "lengths_at_its_top_Å": {"O–H, parting": 1.37, "Si–O, parting": 1.82, "H–O, forming": 1.07, "Si–O, forming": 1.77}, "barrier_eV": {"r²SCAN+rVV10": 1.35, "rev-vdW-DF2": 1.36, "optB88-vdW": 1.5, "HSE06-D3(BJ)": 1.45, "ωB97M-V": 1.43, "spread": "0.15 eV (11%)"}, "top_eV": {"r²SCAN+rVV10": 0.2, "rev-vdW-DF2": 0.3, "optB88-vdW": 0.18, "HSE06-D3(BJ)": 0.27, "ωB97M-V": 0.28, "spread": "0.12 eV (60%)"}, "desorption_barrier_of_the_by_product_eV": {"r²SCAN+rVV10": 0.53, "rev-vdW-DF2": 0.36, "optB88-vdW": 0.45, "HSE06-D3(BJ)": 0.33, "ωB97M-V": 0.49, "spread": "0.20 eV (38%)"}, "vibrations": "calculated", "log10_prefactor_per_second_at_250_C": 11.8, "notes_on_the_results": {"doubts": ["A stretch of its way has no located saddle, and a higher one may lie there."]}}, "log10_rate_of_the_fastest_reaction_per_site_per_second": {"r²SCAN+rVV10": [-4.3, -3.6, -3.2], "rev-vdW-DF2": [-5.4, -4.6, -4.0], "optB88-vdW": [-4.3, -3.5, -3.0], "HSE06-D3(BJ)": [-4.3, -4.2, -3.7], "ωB97M-V": [-4.2, -4.0]}, "other_reactions": [{"equation": "Hacac → acac* + H*, by O–H scission, opening one of the face's Si–O bonds", "notes_on_the_results": {"doubts": ["At 250 °C its product mostly falls back."]}}]}}, "inhibitor_layers": {"oxidised Ru": {"form": "a layer of C₅H₇O₂ from Hacac, held by O–Ru bonds, in place of some of the face's OH (Hacac + OH* → C₅H₇O₂* + H₂O)", "doubts": ["Some of these results are doubtful; see the notes after them."], "molecules_in_the_cell": 4, "molecules_per_nm2": 2.5, "height_Å": 4.0, "bonds_to_the_face": {"O–Ru": {"for_each_molecule": 2.0, "mean_Å": 2.07}}, "hydrogen_bonds": {"the face's O–H to its O": {"for_each_molecule": 0.5, "mean_Å": 1.71}}, "share_of_the_face_hidden_from_above": 0.71, "widest_opening_from_above_Å": 3.9, "widest_opening_with_one_missing_Å": 6.7, "face's_protons_left_in_the_cell": {"O–H": 2}, "energy_of_adding_the_first_eV": {"r²SCAN+rVV10": -1.01, "rev-vdW-DF2": -0.79, "optB88-vdW": -0.96, "spread": "0.22 eV (22%)"}, "loss_by_heat": {"equation": "C₅H₇O₂* + H* → Hacac", "doubts": ["The step C₅H₇O₂* + H* → Hacac uses up a cell's 2 remaining acidic H, so by itself it can take at most 2 of its 4 molecules, and only thins the layer.", "Some of these results are doubtful; see the notes after them."], "top_eV": {"r²SCAN+rVV10": 2.3, "rev-vdW-DF2": 2.32, "optB88-vdW": 2.38, "spread": "0.08 eV (3%)"}, "reaction_energy_with_the_by_product_in_the_gas_eV": {"r²SCAN+rVV10": 2.88, "rev-vdW-DF2": 2.65, "optB88-vdW": 2.97, "spread": "0.32 eV (11%)"}, "vibrations": "calculated", "log10_rate_per_molecule_per_second": {"r²SCAN+rVV10": [-13.2, -7.1, -3.4], "rev-vdW-DF2": [-11.9, -6.9, -3.5], "optB88-vdW": [-14.3, -8.0, -4.1], "spread": [2.4, 1.1, 0.7]}, "notes_on_the_results": {"doubts": ["A stretch of its way has no located saddle, and a higher one may lie there.", "The layer is crowded, in that its weakest molecule gains 1.1 eV less than a lone one in r²SCAN+rVV10. Any one molecule's loss can relieve that, so a fast loss may only thin the layer."]}}, "loss_by_H₂": {"equation": "C₅H₇O₂* + H₂ → Hacac + H*", "doubts": ["Some of these results are doubtful; see the notes after them."], "top_eV": {"r²SCAN+rVV10": 1.3, "rev-vdW-DF2": 1.21, "optB88-vdW": 1.2, "spread": "0.10 eV (8%)"}, "note": "In r²SCAN+rVV10 its top is crossed far faster than this, and the rate is set by the escape of what leaves.", "reaction_energy_with_the_by_product_adsorbed_eV": {"r²SCAN+rVV10": 0.3, "rev-vdW-DF2": 0.3, "optB88-vdW": 0.34, "spread": "0.04 eV (13%)"}, "reaction_energy_with_the_by_product_in_the_gas_eV": {"r²SCAN+rVV10": 2.04, "rev-vdW-DF2": 1.62, "optB88-vdW": 1.92, "spread": "0.42 eV (21%)"}, "the_same_with_the_product_settled_to_a_lower_form_which_the_rates_do_not_use_eV": {"r²SCAN+rVV10": 1.35, "rev-vdW-DF2": 1.02, "optB88-vdW": 1.35, "spread": "0.33 eV (24%)"}, "vibrations": "calculated", "notes_on_the_results": {"doubts": ["The layer is crowded, in that its weakest molecule gains 1.1 eV less than a lone one in r²SCAN+rVV10. Any one molecule's loss can relieve that, so a fast loss may only thin the layer."]}}, "notes_on_the_results": {"doubts": ["Its first molecule's energy is -1.01 eV in r²SCAN+rVV10, where the separate calculation of its reactions on the clean face gave -0.36, at another site or in another pose or cell."]}}, "SiO₂": {"doubts": ["Some of these results are doubtful; see the notes after them."], "molecules_in_the_cell": 1, "molecules_per_nm2": 0.7, "height_Å": 4.3, "bonds_to_the_face": {"O–Si": {"for_each_molecule": 2.0, "mean_Å": 1.82}}, "hydrogen_bonds": {"the face's O–H to its O": {"for_each_molecule": 1.0, "mean_Å": 1.97}}, "share_of_the_face_hidden_from_above": 0.24, "widest_opening_from_above_Å": 8.0, "face's_protons_left_in_the_cell": {"O–H": 7}, "energy_of_adding_the_first_eV": {"r²SCAN+rVV10": -1.19, "rev-vdW-DF2": -1.0, "optB88-vdW": -1.19, "HSE06-D3(BJ)": -1.16, "ωB97M-V": -1.25, "spread": "0.25 eV (21%)"}, "notes_on_the_results": {"doubts": ["By r²SCAN+rVV10 this form wouldn't be taken up in 100 s at 100 Pa and then stay for a second, between 100 and 300 °C, so the layer may not form.", "The layer that we call full hides 24% of the face, not counting the face's own groups, and has an opening 8.0 Å wide. One more molecule can be added, and only our criterion on its energy stops the layer there."]}}}, "precursor_on_a_full_layer": {"oxidised Ru": {"cell": "1.57 nm², with 180 atoms in the slab and its layer, 1×1 k-points and a cutoff of 540 eV", "not_searched": ["The clean face's reaction Ru(tmm)(CO)₃ → Ru(CO)₃* + tmm* wasn't searched here.", "The clean face's reaction Ru(tmm)(CO)₃ → C₇H₅O₃Ru* + H*, by C–H scission wasn't searched here.", "The clean face's reaction Ru(tmm)(CO)₃ → Ru(tmm)(CO)₂* + CO*, and then CO leaves to the gas wasn't searched here."], "whole_molecule": {"held_by": "no bond or hydrogen bond, going by distances", "shortest_distances_Å": {"its H to an inhibitor's O": 2.4}, "height_of_its_Ru_above_the_undisturbed_layer's_highest_heavy_atom_Å": -0.5, "bader_charge_of_the_bound_molecule_e": -0.02, "binding_energy_eV": {"r²SCAN+rVV10": -0.99, "rev-vdW-DF2": -0.83, "optB88-vdW": -1.16, "spread": "0.33 eV (33%)"}, "vibrations": "estimated", "desorption": {"log10_prefactor_per_second_at_250_C": 17.6, "log10_rate_constant_per_second": {"r²SCAN+rVV10": [7.1, 9.2, 10.5], "rev-vdW-DF2": [9.0, 10.7, 11.8], "optB88-vdW": [5.0, 7.4, 9.0], "spread": [4.0, 3.3, 2.8]}}}, "fastest_reaction_by_r²SCAN+rVV10_at_250_C": {"equation": "[C₅H₇O₂]* + Ru(tmm)(CO)₃ → [C₅H₇O₂]Ru(tmm)(CO)₂* + CO, where the inhibitor's group is in square brackets", "sort": "an attack at a lone pair of the inhibitor's O", "lengths_at_its_top_Å": {"Ru–C, parting": 2.72, "Ru–O, forming": 2.77}, "barrier_eV": {"r²SCAN+rVV10": 1.61, "rev-vdW-DF2": 1.63, "optB88-vdW": 1.53, "spread": "0.10 eV (6%)"}, "top_eV": {"r²SCAN+rVV10": 0.63, "rev-vdW-DF2": 0.8, "optB88-vdW": 0.36, "spread": "0.44 eV (70%)"}, "reaction_energy_with_the_by_product_in_the_gas_eV": {"r²SCAN+rVV10": 0.57, "rev-vdW-DF2": 0.72, "optB88-vdW": 0.39, "spread": "0.33 eV (58%)"}, "desorption_barrier_of_the_by_product_eV": {"r²SCAN+rVV10": 0.36, "rev-vdW-DF2": 0.31, "optB88-vdW": 0.42, "spread": "0.11 eV (31%)"}, "vibrations": "estimated", "log10_prefactor_per_second_at_250_C": 12.9}, "log10_rate_of_the_fastest_reaction_per_site_per_second": {"r²SCAN+rVV10": [-8.5, -7.3, -6.2], "rev-vdW-DF2": [-10.9, -8.9, -7.6], "optB88-vdW": [-5.8, -4.8, -4.1], "spread": [5.1, 4.1, 3.5]}, "other_reactions": [{"equation": "O–H* + Ru(tmm)(CO)₃ → O–Ru(CO)₃(tmm·H)*", "r²SCAN+rVV10": {"reaction_energy_eV": 0.06}, "notes_on_the_results": {"doubts": ["At 250 °C its product mostly falls back."]}}]}, "SiO₂": "It wasn't calculated, since this layer isn't shown to stay at any of these temperatures, by any of the methods."}, "precursor_on_a_layer_with_one_molecule_missing": {"oxidised Ru": {"cell": "1.57 nm², with 168 atoms in the slab and its layer, 1×1 k-points and a cutoff of 540 eV", "not_searched": ["The clean face's reaction Ru(tmm)(CO)₃ → Ru(CO)₃* + tmm* wasn't searched here.", "The clean face's reaction Ru(tmm)(CO)₃ → C₇H₅O₃Ru* + H*, by C–H scission wasn't searched here.", "The clean face's reaction Ru(tmm)(CO)₃ → Ru(tmm)(CO)₂* + CO*, and then CO leaves to the gas wasn't searched here."], "whole_molecule": {"held_by": "no bond or hydrogen bond, going by distances", "shortest_distances_Å": {"its C to the face's H": 2.35}, "height_of_its_Ru_above_the_undisturbed_layer's_highest_heavy_atom_Å": 0.1, "bader_charge_of_the_bound_molecule_e": 0.01, "binding_energy_eV": {"r²SCAN+rVV10": -0.89, "rev-vdW-DF2": -0.79, "optB88-vdW": -1.05, "spread": "0.26 eV (29%)"}, "vibrations": "estimated", "desorption": {"log10_prefactor_per_second_at_250_C": 17.6, "log10_rate_constant_per_second": {"r²SCAN+rVV10": [8.2, 10.0, 11.2], "rev-vdW-DF2": [9.5, 11.0, 12.1], "optB88-vdW": [6.3, 8.5, 9.9], "spread": [3.2, 2.5, 2.2]}}}, "fastest_reaction_by_r²SCAN+rVV10_at_250_C": {"equation": "Ru(tmm)(CO)₃ → Ru(tmm)(CO)₂* + CO, where the product has changes beyond this equation (1 C–O bond formed with the face's O)", "doubts": ["Some of these results are doubtful; see the notes after them."], "sort": "loss of its CO to the gas", "lengths_at_its_top_Å": {"Ru–C, parting": 1.93, "Ru–O, forming": 2.7}, "barrier_eV": {"r²SCAN+rVV10": 1.51, "rev-vdW-DF2": 1.46, "optB88-vdW": 1.4, "spread": "0.11 eV (7%)"}, "reaction_energy_with_the_by_product_in_the_gas_eV": {"r²SCAN+rVV10": 0.22, "rev-vdW-DF2": 0.46, "optB88-vdW": 0.17, "spread": "0.29 eV (132%)"}, "vibrations": "estimated", "log10_prefactor_per_second_at_250_C": 12.3, "notes_on_the_results": {"doubts": ["Its saddle wasn't followed down to the reactants and the products.", "In the learned potential its products didn't keep the equation's bonds while they lay together on the surface, so only their energy apart is given.", "Other bonds changed too, or an inhibitor was pushed up, and the energies include that."]}}, "log10_rate_of_the_fastest_reaction_per_site_per_second": {"r²SCAN+rVV10": [-7.3, -7.8, -6.7], "rev-vdW-DF2": [-10.0, -8.4, -7.2], "optB88-vdW": [-6.0, -5.2, -4.6], "spread": [4.0, 3.2, 2.6]}}, "SiO₂": "It wasn't calculated, since this layer isn't shown to stay at any of these temperatures, by any of the methods."}, "comparison": {"about": "These are calculated steps on ideal slabs, and no forecast of whether or where a film grows, even where the methods agree. A rule that we built on such steps called 22 of 50 published cases of selective deposition rightly (44%), where always saying “no selectivity” gets 25. What follows comes from the same states as the rates above. The precursor's uptake is how often an empty site gains it for at least a second. Where the bound molecule stays that long, every collision is assumed to count, less any that a calculated saddle before that state turns back. Otherwise it's the collisions times the chance of its likeliest reaction that leaves its central atom there. It has a range where a product can fall back or carry that atom off, or where the whole molecule, if it ignored its neighbours, would fill most sites but leaves within a second, as the further step that uses that state up takes a second or no time. Where r²SCAN+rVV10 has a by-product leave within that second, its calculated exit is the further step, and gives no range. By our own criterion the inhibitor stays where a lone molecule takes the layer's form within 100 s at 100 Pa, and then can't return to the gas within a second. A form that loses an H to a metal, or an acidic one to a bare metallic nitride's N or a metal's adsorbed O (whose hop to the metal is assumed), stays instead unless it's over 0.2 eV uphill in free energy, with that H adsorbed or gone as H₂ at 0.1 Pa, and always where we lack the H's energy. The layer is then taken to be complete, unless heat removes one of its molecules, or takes one over the top of a scission on a metal (other than a β hydrogen's), within a second, which may only thin it, and the precursor then has no rate. Nor has it where a form that wouldn't last crosses such a top, or loses one of two fragments other than H, sooner than it returns to the gas. Otherwise, where no form stays the surface is taken to be clean, though a few molecules may still break there, and where only another form does, whose layer wasn't calculated, the precursor has no rate. A layer is full by our own cut-off on what a further molecule gains, and a missing molecule's site is as it was before the inhibitor came. Further bonds, cross-links and reactions of a molecule's leftover ligands are left out, and only a few sorts of loss were searched. A form that has given off a by-product is assumed not to return, though on a hydroxylated oxide it might, by taking a neighbouring OH's proton.", "the_inhibitor's_fate": {"oxidised Ru": {"r²SCAN+rVV10": ["stays", "stays", "stays"], "rev-vdW-DF2": ["stays", "stays", "stays"], "optB88-vdW": ["stays", "stays", "stays"]}, "SiO₂": {"r²SCAN+rVV10": ["reacts too slowly to stay", "doesn't stay", "doesn't stay"], "rev-vdW-DF2": ["reacts too slowly to stay", "doesn't stay", "doesn't stay"], "optB88-vdW": ["reacts too slowly to stay", "doesn't stay", "doesn't stay"], "HSE06-D3(BJ)": ["reacts too slowly to stay", "doesn't stay", "doesn't stay"], "ωB97M-V": ["reacts too slowly to stay", "reacts too slowly to stay", "doesn't stay"]}}, "log10_of_the_precursor's_uptake_on_oxidised Ru_over_that_on_SiO₂": {"without the inhibitor": {"r²SCAN+rVV10": [2.9, 3.1, "0.5 to 4.8"], "rev-vdW-DF2": [1.5, "0.7 to 2.5", "-1.2 to 4.7"], "optB88-vdW": [1.0, "0.4 to 2.1", "-1.5 to 4.3"], "spread": [1.9, 2.7, 2.0]}}, "at_250_C": {"the inhibitor": "By r²SCAN+rVV10, on oxidised Ru the inhibitor stays, and on SiO₂ it doesn't stay. On SiO₂ the inhibitor would react in about 10^3.6 s, so a longer dose or a slightly lower barrier would leave some of it.", "without the inhibitor": "By r²SCAN+rVV10, on oxidised Ru the precursor is taken up by reacting (O–H* + Ru(tmm)(CO)₃ → O–Ru(CO)₃(tmm·H)*), at about 10^-1 s⁻¹. On oxidised Ru that reaction may have an easier way than the one that is given, so the rate may be too low. On SiO₂ the precursor is taken up by reacting (O–H* + Ru(tmm)(CO)₃ → O–Ru(CO)₃(tmm·H)*), at about 10^-4 s⁻¹. Its calculated uptake is at least tenfold faster on oxidised Ru by r²SCAN+rVV10, but left undecided between the two by rev-vdW-DF2 and optB88-vdW."}}, "run_times": {"about": "Measured hours of all the calculations that this pair draws on, most of which other records share. A card is a GPU.", "programs": ["dft", "dft", "PET-MAD-S 1.6.0", "PET-OMat-S 1.0.0", "dft-python", "dft-python", "simple-dftd3 1.7"], "r²SCAN+rVV10": {"core_hours": 4816.26, "card_hours": 7.27}, "rev-vdW-DF2": {"core_hours": 402.13}, "optB88-vdW": {"core_hours": 398.88}, "HSE06-D3(BJ)": {"core_hours": 1.41, "card_hours": 0.1}, "ωB97M-V": {"core_hours": 5.08, "card_hours": 0.23}, "searches, and other runs": {"core_hours": 2345.85, "card_hours": 0.29}}}